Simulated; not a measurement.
{"formula": "BaDy2PdO5", "space_group": "P4/mbm", "property": "point defect", "of": {"defect": "La on Ba's site"}, "method": {"name": "r²SCAN supercell at one k-point, searched from several starting structures in PBEsol, corrected for its size, and set against HSE06's band edges", "program": "VASP 6.6.1, with our DFT code for the band edges and the permittivity, and pydefect 0.10.1 for the correction"}, "notes": ["Charges from +1 to −1 were calculated, in a supercell of 72 atoms whose images lie 10.9 Å apart. There, at one mean-value k-point, away from Γ, VASP relaxed ten defect structures with PBEsol, and then, with r²SCAN, the best at each charge that the defect held. A relaxation stops, often at its first step in the second functional, once it is predicted to gain under 4 meV more in the first or 8 meV in the second, and that gain is counted. One that runs out of steps may have up to 50 meV left. The size correction (after Kumagai and Oba) uses a static permittivity of 23.", "Only the nearest neighbours are listed, so longer bonds may be left out.", "The remaining notes are on the crystal's structure and ground state.", "Dy is calculated as trivalent, with its 4f electrons held in the core, so their moment and levels are left out. Its PAW file is pslibrary's, regenerated with an added f projector that was set by agreement with VASP.", "The gap in r²SCAN is usually too narrow, but the 4f levels that are left out, above all Pr's and Tb's, can really lie inside a wide gap, and make the real one narrower still."], "caution": "Some of these results are doubtful; see the notes after them.", "structure": {"cell": {"a": 6.512, "c": 5.855}, "sites": [["Ba", "2a", 0, 0, 0], ["Dy", "4h", 0.1731, 0.6731, 0.5], ["Pd", "2d", 0, 0.5, 0], ["O", "2b", 0, 0, 0.5], ["O", "8k", 0.3591, 0.8591, 0.259]], "relaxed_in": "r²SCAN", "starting_structure": "a measured one from the Crystallography Open Database"}, "values": {"stable_charges": null, "transition_levels": null}, "ground_state": {"method": "r²SCAN", "program": "our DFT code", "energy_above_hull_meV_per_atom": 0, "magnetic_order_without_4f_moments": "none"}, "notes_on_the_results": {"notes": ["The band edges are HSE06's, by our DFT code, 3.9 eV apart. Aligned by the mean electrostatic potential, HSE06's valence-band top lies 0.80 eV below r²SCAN's, and its conduction-band bottom 0.60 eV above r²SCAN's, whose gap is 2.49 eV with the supercell's settings. The 4f electrons of Dy are held in the core, so any band edge, level or trapping that they would bring is left out. Unless it is said below, a deep level stays put while those edges move, so its depth changes by that edge's shift.", "The defect's levels aren't settled, since at a charge of −1 a run didn't finish or didn't settle.", "The study goes on without counting those runs of the defect, so none of the numbers below is settled. That leaves no calculated state at a charge of −1, though one there may be stable. It may lie far lower, so any formation energy below may be far too high, and any charge beyond those that were calculated is a guess. As the Fermi level rises through the gap, the defect's charge goes from +1 to 0. (+1/0) lies 3.01 eV above the valence-band top and 0.88 eV below the conduction-band bottom. But one of the defect's orbitals is on the border between those that move with their band edge and those that don't, which leaves its donor level (between 0.28 and 0.88 eV below the conduction-band bottom) and its deepest level (between 0.28 and 0.88 eV from the nearer band edge) unsettled.", "At a charge of +1, it has 5 O at 2.48 to 2.51 Å and 4 Pd at 3.23 Å, where Ba had 10 O at 2.93 Å and 4 Pd at 3.26 Å (of which 5 O are now 3.15 to 3.38 Å away), and lies 0.4 Å off the site. At a charge of 0, with one unpaired electron and 63% of the atoms' spin on one Pd, it has 6 O at 2.41 to 3.13 Å and 4 Pd at 3.18 to 3.30 Å, where Ba had 10 O at 2.93 Å and 4 Pd at 3.26 Å (of which 4 O are now 3.17 to 3.39 Å away), and lies 0.4 Å off the site.", "Formation energy, not settled: 1.30 eV with the Fermi level in mid-gap (−0.64 eV at the valence-band top and 2.37 eV at the conduction-band bottom), under the conditions of growth that favour the defect most, with chemical potentials, counted from the elements at 0 K, of −7.18 eV for La and −4.45 eV for Ba, in equilibrium with elemental Pd, solid Dy₂O₃ from the Materials Project, solid La₂Pd₂O₅ from the Materials Project and solid BaLa₂PdO₅ (structure by analogy). Where the energy is below zero, the defect would form until it had moved the Fermi level.", "At a charge of 0 the defect can capture a hole from the valence-band top, which frees 3.01 eV. Its luminescence isn't settled, since its level (+1/0) turns on whether one of its orbitals moves with a band edge, which is in doubt, so these numbers are only for information. The atoms then move, by 2.2 amu^½ Å in mass-weighted distance, and give 1.04 eV to phonons, so the emission peaks at 1.97 eV. Of that relaxation, 0.24 eV is the correction for the cell's size, mostly for the ions' polarisation beyond it. The motion and its forces are only those within the cell. By the forces that set off that motion, the phonons' mean energy is 67 meV, and so the Huang–Rhys factor is 15. That makes the band 0.62 eV wide at half its height in the cold, and 0.67 eV at 300 K. The two states' parabolas cross 0.94 eV up, which is the classical barrier to capture without light. Any error in HSE06's gap passes into these energies.", "At a charge of −1 at least one starting structure didn't settle, or rearranged the whole cell, and is left out. Where La has a partly filled d or f shell, its levels are less sure, since r²SCAN misplaces such a shell. This method has missed carriers that trap themselves on low-spin Co in its oxides, so it may miss one on Pd here, and a level near a band edge may in truth be deeper. At a charge of −1 the extra electrons spread widely from each of the search's usual starting structures that settled in PBEsol, whose conduction band lies too low. A DX centre isn't ruled out."], "on_the_method": {"known_error": "Twenty donors' levels were 0.15 eV from measured ones on average, but the seven deeper than 0.1 eV were 0.4 off and the worst 1.4; formation energies were 0.5 eV off for Schottky and Frenkel pairs, nearly all in halides, and a like calculation of neutral oxygen vacancies was 0.8 eV off."}}, "run_times": {"this_property": ["Our DFT code, r²SCAN single point (18 atoms, 36 k-points): 13 s on 4 vCPUs (Intel Xeon).", "Our DFT code, HSE06 single point with band energies (18 atoms, 36 k-points, bands at 6 k-points): 2.6 min on 16 vCPUs (Intel Xeon).", "Our DFT code, r²SCAN single point with band energies (18 atoms, 5×5×5 k-mesh, bands at 4 k-points): 21 s on 4 vCPUs (Intel Xeon).", "Our DFT code, r²SCAN DFPT Γ-point phonons, permittivity and Born charges with their ground state (18 atoms, 54 k-points, 96-point k-mesh for the field's response in a reduced basis): 4.4 min on 16 vCPUs (AMD EPYC).", "pydefect, finite-size charge corrections, 7 runs: 1 to 3 s each on 4 vCPUs (AMD EPYC), summing to 13 s.", "Its runs, timed or not, include those on the perfect crystal, and any on an element, but not those behind its hull of competing phases."]}}